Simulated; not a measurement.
{"formula": "Na2Co(PO4)F", "space_group": "Pbcn", "property": "refractive index and optical absorption", "method": {"name": "r²SCAN+U by independent particles, moved to HSE06's gap, without excitons, local fields, phonons or spin–orbit coupling", "program": "dft", "known_error": "We have no test on magnets, and in our tests on 54 other crystals with direct gaps over 1.2 eV, it missed the refractive index measured below the gap by 3% on average."}, "notes": ["In a magnet one shift for all transitions is crude, and those within an ion's own shell, which colour many such crystals, are missing.", "The onsets share the error of HSE06's gap. In our tests on 44 magnetic insulators of 3d metals, HSE06 missed the measured gap, mostly an edge of absorption, by 0.7 eV on average, and was usually too wide.", "Coordinates of k are in the reciprocal axes of the conventional cell.", "The remaining notes are on the crystal's structure and ground state.", "In our tests on oxides, the gap in r²SCAN with a U missed measured ones by 0.5 eV on average, and was about as often too wide as too narrow.", "r²SCAN+U can choose the wrong magnetic order, or give one to a crystal that really has none."], "caution": "The crystal's structure or ground state is in some doubt; see the notes after the results.", "structure": {"cell": {"a": 5.213, "b": 13.775, "c": 11.662}, "sites": [["Na", "8d", 0.2361, 0.2442, 0.1718], ["Na", "8d", 0.244, 0.3762, 0.9156], ["Co", "8d", 0.22, 0.4886, 0.673], ["P", "8d", 0.2052, 0.1187, 0.9118], ["O", "8d", 0.0891, 0.1052, 0.6055], ["O", "8d", 0.1572, 0.4649, 0.3468], ["O", "8d", 0.2089, 0.2829, 0.3667], ["O", "8d", 0.232, 0.3891, 0.5409], ["F", "4c", 0, 0.0965, 0.25], ["F", "4c", 0, 0.6265, 0.25]], "relaxed_in": "r²SCAN+U (U = 2.3 eV on Co)", "starting_structure": "a measured one from the Crystallography Open Database"}, "values": {"refractive_index_at_long_wavelengths": 1.58, "electronic_permittivity": 2.5, "refractive_index_at_589_nm": 1.59, "refractive_index_at_589_nm_by_polarisation": {"along a": 1.59, "along b": 1.59, "along c": 1.6}, "birefringence_at_long_wavelengths": 0.005, "birefringence_at_589_nm": 0.005, "abbe_number": 63, "onset_of_direct_absorption_at_1_per_μm_eV": 4.96, "onset_above_band_gap_eV": 0.09, "onset_of_direct_absorption_at_10_per_μm_eV": 6.79, "direct_absorption_at_589_nm_per_μm": 0, "efficiency_of_an_ideal_solar_cell_0.5_μm_thick_by_direct_absorption_percent": 0.0}, "ground_state": {"method": "r²SCAN+U", "program": "dft", "energy_above_hull_meV_per_atom": 0, "magnetic_order": "antiferromagnetic", "kind_of_order_is_decided_in_this_method": false}, "notes_on_the_results": {"notes": ["Every transition is moved up by 1.12 eV, which makes the least direct gap 4.88 eV, as in HSE06. That is also its band gap.", "The transition across r²SCAN+U's least direct gap, at the zone-boundary point k = (0, 0, 0.5), is forbidden or nearly so: its Kane energy 2|p|²/m is under 0.01 eV. The first transition at that point whose mean Kane energy is 1 eV or more lies 2.71 eV higher.", "Some polarisation reaches 1 per μm at 4.95 eV, and each has done so by 4.99 eV. But they don't all reach it at once until 5.80 eV. By axis, it is first reached at 4.95 eV along a, 4.98 eV along b and 4.98 eV along c.", "Up to 12 eV, the mean ε₂, smoothed by 0.1 eV, has peaks of 0.27 at 6.2 eV and 0.80 at 7.6 eV.", "The remaining notes are on the crystal's structure and ground state.", "The magnetic order is undecided, since the lowest states are too close to rank with confidence.", "The gap depends on the order: in r²SCAN+U and on the same k-points, another state, with a net moment of 1.5 μB per formula unit, has a gap that is 0.07 eV narrower."]}, "run_times": {"this_property": ["HSE06 single point with band energies (72 atoms, 6 k-points, bands at 7 k-points, spin-polarised): 7.8 min on 32 vCPUs (Intel Xeon).", "r²SCAN+U single point with independent-particle optics (72 atoms, 60 k-points, 30-point k-mesh for the optics, 514 bands, k·p interpolation between the k-points, spin-polarised): 12 min on 16 vCPUs (Intel Xeon).", "r²SCAN+U single point with independent-particle optics (72 atoms, 60 k-points, 1 k-point for the optics, 155 empty bands, spin-polarised): 14 min on 16 vCPUs (AMD EPYC).", "Together these used 11 vCPU-hours."]}}